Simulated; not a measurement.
{"formula": "TlTaSBr4", "space_group": "C2", "property": "Bader charges", "method": {"name": "r²SCAN+rVV10, with Bader's analysis of the density", "program": "our DFT code", "known_error": "In our tests on over 100 crystals, our DFT code's and VASP's mean charges of an element differed by 0.01 e in the median, and by about 0.3 e at most, in perchlorates, where our DFT code's match a calculation with all the electrons."}, "notes": ["A Bader charge is not an oxidation state: in a salt it's usually smaller, and in an alloy it also counts how the atoms share the space.", "Our own script averages the atoms' charges, and gives any maximum of the density on a bond between two like atoms of a non-metal or metalloid to those atoms.", "The values leave out spin–orbit coupling.", "The remaining notes are on the crystal's structure and ground state.", "The gap of a halide in r²SCAN+rVV10 is typically 25 to 35% too narrow, by our tests."], "caution": "The crystal's structure or ground state is in some doubt; see the notes after the results.", "values": {"mean_charges_e": {"Tl": 0.76, "Ta": 2.21, "S": -0.81, "Br": -0.54}, "mean_basin_volumes_Å3": {"Tl": 31.2, "Ta": 12.4, "S": 28.0, "Br": 33.5}}, "structure": {"cell": {"a": 12.101, "b": 4.971, "c": 7.24, "beta": 109.22}, "sites": [["Tl", "2a", 0, 0, 0], ["Ta", "2b", 0, 0.5608, 0.5], ["S", "2b", 0, -0.0022, 0.5], ["Br", "4c", 0.1477, 0.4814, 0.3267], ["Br", "4c", 0.1596, 0.4782, 0.8247]], "relaxed_in": "r²SCAN+rVV10", "starting_structure": "a calculated one, made by putting other elements into a structure from the Materials Project or the Crystallography Open Database and relaxing it with the learned potential PET-OMat"}, "ground_state": {"method": "r²SCAN+rVV10", "program": "our DFT code", "energy_above_hull_meV_per_atom": 24, "magnetic_order": "none"}, "notes_on_the_results": {"notes": ["The remaining notes are on the crystal's structure and ground state.", "The crystal's strongest bonds, judged by their lengths, formed layers before its relaxation, and now form a three-dimensional network."]}, "run_times": {"this_property": ["Our DFT code, r²SCAN+rVV10 single point with Bader charges (7 atoms, 200 k-points): 42 s on 4 vCPUs (Intel Xeon)."]}}